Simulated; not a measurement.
{"formula": "Ag2CdSnSe4", "space_group": "Pm", "property": "band gap", "method": {"name": "HSE06, without phonons or spin–orbit coupling, but for the values that name the coupling", "program": "dft", "known_error": "In our tests HSE06 closed several narrow gaps, of up to 0.3 eV, and an optical one of 0.75 eV. A zero can also be false where the real crystal has a lower symmetry."}, "notes": ["The calculation keeps the crystal's symmetry, so it could miss a gap that needs orbitals or charges to order, or atoms to pair.", "The remaining notes are on the crystal's structure and ground state.", "r²SCAN+rVV10 puts Cu's and Ag's filled d levels too high, so such a compound's gap is typically 0.6 to 1.1 eV too narrow, and can close."], "caution": "The crystal's structure or ground state is in some doubt; see the notes after the results.", "structure": {"cell": {"a": 7.031, "b": 4.192, "c": 7.519, "beta": 89.52}, "sites": [["Ag", "1a", 0, 0, 0], ["Ag", "1a", 0.4876, 0, 0.3704], ["Cd", "1b", 0.0337, 0.5, 0.5001], ["Sn", "1b", 0.5033, 0.5, 0.8326], ["Se", "1a", 0.1259, 0, 0.3223], ["Se", "1a", 0.6266, 0, 1.0174], ["Se", "1b", 0.1446, 0.5, 0.8355], ["Se", "1b", 0.6471, 0.5, 0.5246]], "relaxed_in": "r²SCAN+rVV10", "starting_structure": "a calculated one from the Materials Project"}, "values": {"band_gap_eV": 0.0, "band_gap_with_spin_orbit_eV": 0.0}, "ground_state": {"method": "r²SCAN+rVV10", "program": "dft", "energy_above_hull_meV_per_atom": 65, "band_gap_eV": 0.0, "band_gap_with_spin_orbit_eV": 0.0, "magnetic_order": "none"}, "notes_on_the_results": {"notes": ["The bands touch, cross or nearly do, so any gap is under 0.05 eV.", "The band edges aren't followed once the gap has closed, so how far the bands overlap or have crossed is unknown.", "When HSE06 is made self-consistent with spin–orbit coupling, any gap is still under 0.05 eV.", "The remaining notes are on the crystal's structure and ground state.", "Another structure of this formula, one from OQMD in space group I-42m, lies 51 meV per atom below the crystal."]}, "run_times": {"this_property": ["HSE06 single point with band energies (8 atoms, 72 k-points, bands at 6 k-points): 2.0 min on 16 vCPUs (AMD EPYC).", "HSE06 single point (8 atoms, 72 k-points): 65 s on 16 vCPUs (Intel Xeon 6975P-C).", "HSE06+SOC single point with band energies (8 atoms, 72 k-points, bands at 2 k-points): 6.4 min on 32 vCPUs (Intel Xeon).", "Together these used 4.3 vCPU-hours."]}}